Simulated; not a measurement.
{"formula": "Ni3PtSi4", "space_group": "P2_1/m", "property": "barrier to an atom's migration", "of": {"atom": "Si", "mechanism": "interstitial", "path": "the easiest"}, "method": {"name": "a search for hops in the learned potential PET-MAD, which gave no path to be calculated in r²SCAN", "program": "UPET 0.3.1 and ASE 3.30", "known_error": "For self-interstitials in our tests, plain r²SCAN was within 0.06 eV of the measured barrier in four pure metals, and 0.8 eV above it in platinum."}, "notes": ["The search ran in the learned potential PET-MAD, in a supercell of 64 atoms that repeats every 8.6 Å, with the crystal's lattice held. The interstitial and its saddles were then relaxed again in a cell of 256 atoms (15.4 Å), whose energies are given.", "Within one search, any second potential only recalculates the energies, with no atom moved, and its figures aren't given here.", "The values leave out spin–orbit coupling."], "caution": "Some of these results are doubtful; see the notes after them.", "values": {"barrier_eV": null}, "structure": {"cell": {"a": 5.217, "b": 3.423, "c": 11.401, "beta": 90.28}, "sites": [["Ni", "2e", 0.0028, 0.25, 0.3506], ["Ni", "2e", 0.5063, 0.25, 0.9011], ["Ni", "2e", 0.5065, 0.25, 0.4096], ["Pt", "2e", 0.0048, 0.25, 0.8423], ["Si", "2e", 0.1781, 0.25, 0.5401], ["Si", "2e", 0.2009, 0.25, 0.0415], ["Si", "2e", 0.6632, 0.25, 0.219], ["Si", "2e", 0.676, 0.25, 0.6957]], "relaxed_in": "r²SCAN", "starting_structure": "an ordered model of a disordered alloy, made by putting other elements into a structure from the Materials Project or the Crystallography Open Database and relaxing it with the learned potential PET-OMat"}, "ground_state": {"method": "r²SCAN", "program": "dft", "energy_above_hull_meV_per_atom": 6, "magnetic_order": "none"}, "notes_on_the_results": {"notes": ["No barrier is given, since in the learned potential PET-MAD the extra Si takes a site of Ni and pushes that atom out, which would then move on in its place.", "The interstitial can rest in several forms. The lowest turned up only along one of the paths, and is at (0.51, 0.75, 0.14), with 1 Ni at 2.19 Å and 4 Si at 2.29 to 2.50 Å (1 atom of Ni has moved 1.8 Å). Form A, which is 0.39 eV higher, is at (0.50, 0.70, 0.12), with 1 Ni at 2.24 Å and 6 Si at 2.29 to 2.64 Å (1 atom of Ni has moved 2.0 Å). Form B, which is 0.64 eV higher, is at (0.19, 0.75, 0.46), with 6 Ni at 2.25 to 2.39 Å and 4 Si at 2.28 Å. Form C, which is 0.90 eV higher, is at (0.32, 0.25, 0.70), with 4 Si at 2.28 to 2.34 Å, 5 Ni at 2.34 to 2.43 Å and 1 Pt at 2.40 Å.", "Energies are counted from the interstitial's lowest form. The interstitial's lowest hops are one from form A to form B, in which 2 atoms move together, by 3.78 and 2.07 Å, with its saddle at 0.91 eV (2.44 in the smaller cell); one from form B to form B, in which 2 atoms move together, by 1.97 and 1.97 Å, at 1.18 eV; one from form B to form C, in which 2 atoms move together, by 1.97 and 1.97 Å, at 1.43 eV; one from form C to form C, in which 2 atoms move together, by 1.94 and 1.94 Å, at 1.48 eV; one from form B to form C, in which 2 atoms move together, by 1.86 and 1.85 Å, at 1.62 eV. Of 35 candidate hops, 20 were followed to a saddle, and 8 of those proved to be several hops in a row.", "As the potential relaxes them, without DFT, the hops that it followed to a saddle cross the crystal along b at 0.91 eV, which fails a check and may be far off. That figure doesn't count as a value. Halfway along, and roughly relaxed by the potential in the smaller cell, one hop whose saddle wasn't reached lies at 1.13 eV. The search broke down there, so that is no result. Its band had its highest image at 5.98 eV when given up, which is no result either. Every barrier, place, length and energy here, but the perfect crystal's, comes from structures that the learned potential relaxed and DFT didn't.", "In hindsight, the atoms don't move in step in the hop whose moves are 3.78 and 2.07 Å, though they're said to move together. At the top of its path, at least one of them has under a third of the fastest one's pace, for the length of its move."]}, "run_times": {"this_property": ["The learned potential PET-MAD, relaxations and nudged elastic bands for an interstitial's hops (65 atoms, at least 20 paths, minima and saddles relaxed again with 257 atoms): 2.1 h on 16 vCPUs (AMD EPYC)."]}}